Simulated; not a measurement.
{"formula": "Sc2Rh5InB2", "space_group": "P4/mbm", "property": "plasma frequency and Fermi velocity", "method": {"name": "r²SCAN", "program": "The DFT code and BoltzTraP2 26.3.1", "known_error": "In our tests on 28 metals, its plasma frequencies missed the measured ones by 13% in the median and were mostly too high, most of all in the magnets Fe and FeSn, at 1.7 and 2.6 times the measured."}, "notes": ["BoltzTraP2 interpolated the bands from 525 irreducible k-points. The sums over the Fermi surface are at 300 K, without spin–orbit coupling. The plasma frequency is Drude's, unscreened. All electrons are taken to have one mean free path λ, which isn't calculated. Correlations that make electrons heavier are left out."], "structure": {"cell": {"a": 9.412, "c": 3.117}, "sites": [["Sc", "4g", 0.1746, 0.6746, 0], ["Rh", "2c", 0, 0.5, 0.5], ["Rh", "8j", 0.0716, 0.2241, 0.5], ["In", "2a", 0, 0, 0], ["B", "4g", 0.3773, 0.8773, 0]], "relaxed_in": "r²SCAN", "starting_structure": "a calculated one from the Alexandria database"}, "values": {"plasma_frequency_eV": 2.6, "rms_fermi_velocity_1e5_m_per_s": 3.83, "resistivity_times_mean_free_path_1e-16_ohm_m2": 29.6, "lowest_plasma_frequency_eV": 2.05, "highest_plasma_frequency_eV": 3.45, "resistivity_times_mean_free_path_along_best_axis_1e-16_ohm_m2": 17.7, "resistivity_times_mean_free_path_along_worst_axis_1e-16_ohm_m2": 44.6}, "ground_state": {"method": "r²SCAN", "program": "dft", "energy_above_hull_meV_per_atom": 0, "magnetic_order": "none"}, "notes_on_the_results": {"notes": ["The plasma frequency is 2.05 eV in the ab plane and 3.45 along c, with a root mean square of 2.60. On their own k-mesh, these sums have 0.24 states per eV and atom at the Fermi level.", "The resistivity times λ is 44.6 × 10⁻¹⁶ Ω m² in the ab plane and 17.7 along c, with a harmonic mean of 29.6."]}, "run_times": {"this_property": ["r²SCAN single point with band energies, 7 runs (20 atoms, 162 k-points): from 7 s (bands at 42 k-points) to 47 s (bands at 320 k-points) on 16 vCPUs, summing to 3.2 min.", "BoltzTraP2, band interpolation and Boltzmann transport, 4 runs (20 atoms): from 3 s (12 bands, 42 irreducible k-points) to 4 s (14 bands, 525 irreducible k-points) on 4 vCPUs (Intel Xeon), summing to 13 s.", "Together these used 52 vCPU-minutes."]}}